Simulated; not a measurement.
{"formula": "Tl3YPu2Te6", "space_group": "C2/m", "property": "effective masses", "method": {"name": "r²SCAN+rVV10 without spin–orbit coupling or phonons, as the bare bands' conductivity masses, averaged over each edge's carriers at 300 K", "program": "The DFT code and BoltzTraP2 26.3.1", "known_error": "We have no test on magnets or on bands as narrow as its electrons', whose masses depend strongly on the functional, and whose real carriers often hop as small polarons."}, "notes": ["A carrier's mass is the harmonic mean over directions.", "The distance to the next band is the least at one k-point, among the states within 0.1 eV of the edge.", "The moments are held in their order, which a real crystal may have lost at 300 K. Another order, even of nearly the same energy, can halve or double a heavy mass.", "In reality an actinide's 5f bands are much changed by spin–orbit coupling and by correlation, which are left out, so the figures for any edge that is made of them are only a rough guide.", "The remaining notes are on the crystal's structure and ground state.", "A partly filled 5f shell has several states in r²SCAN, and a calculation can end in one that is up to 0.1 eV per atom above the lowest, with another gap and another ranking of the magnetic orders.", "With moments on an open 5f shell, the gap in r²SCAN+rVV10 was typically one to two thirds of HSE06's in our tests, both without spin–orbit coupling, which may narrow them.", "r²SCAN+rVV10 can choose the wrong magnetic order, or give one to a crystal that really has none."], "caution": "Some of these results are doubtful; see the notes after them.", "structure": {"cell": {"a": 7.739, "b": 13.554, "c": 8.443, "beta": 108.15}, "sites": [["Tl", "2a", 0, 0, 0], ["Tl", "4g", 0, 0.3314, 0], ["Y", "2d", 0, 0.5, 0.5], ["Pu", "4h", 0, 0.1663, 0.5], ["Te", "4i", 0.2444, 0, 0.7189], ["Te", "8j", 0.2365, 0.3361, 0.7171]], "relaxed_in": "r²SCAN+rVV10", "starting_structure": "a calculated one from the Alexandria database"}, "values": {"electron_mass_mₑ": 12, "electron_masses_by_direction_mₑ": {"along a": 6.3, "normal to the ab plane": 22, "along b": 24}, "electron_density_of_states_mass_mₑ": 6.2, "effective_density_of_conduction_states_at_300_K_per_cm3": 3.9e+20, "distance_to_the_next_conduction_band_of_its_spin_eV": 0.0, "hole_mass_mₑ": 0.63, "hole_masses_by_direction_mₑ": {"at 6° from the normal to the ab plane": 0.5, "along b": 0.67, "at 6° from a": 0.76}, "hole_density_of_states_mass_mₑ": 0.64, "effective_density_of_valence_states_at_300_K_per_cm3": 1.3e+19, "distance_to_the_next_valence_band_of_its_spin_eV": 0.04}, "ground_state": {"method": "r²SCAN+rVV10", "program": "dft", "energy_above_hull_meV_per_atom": 0, "magnetic_order": "antiferromagnetic"}, "notes_on_the_results": {"notes": ["The gap of these bands, 0.53 eV, is well under HSE06's, 1.27, so their edges may be other states than the real ones, or have other shapes.", "The magnetic cell is twice as large as the crystal's primitive cell. That folds the bands, so the next band can be the same one, brought from another wavevector.", "The remaining notes are on the crystal's structure and ground state.", "The ground state's moments on plutonium are the spins alone, without the orbital moments that spin–orbit coupling brings. The real moments on plutonium, and their order, may be quite different, or they may vanish.", "The ground state's band edges weren't searched for again with spin–orbit coupling, so its gap with that may be too wide."]}, "run_times": {"this_property": ["r²SCAN+rVV10 single point with band energies, 6 runs (24 atoms, 72 k-points, spin-polarised): from 2.5 min (bands at 72 k-points) to 16 min (bands at 320 k-points) on 16 vCPUs, summing to 51 min.", "BoltzTraP2, band interpolation and Boltzmann transport (24 atoms, 20 bands, 428 irreducible k-points): 14 s on 4 vCPUs (AMD EPYC).", "Together these used 14 vCPU-hours."]}}